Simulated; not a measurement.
{"formula": "ZrGeO4", "space_group": "I4_1/a", "property": "the elastic constants, and the bulk, shear and Young's moduli", "method": {"name": "small strains, starting from the crystal as relaxed in MS2", "program": "VASP 6.6.1", "run_in": "MS2", "as_run": ["VASP strained the relaxed crystal, in MS2."], "in_general": "The cell is strained slightly along each independent direction, its atoms are relaxed, and the elastic constants are read from the stresses, in the ground state's own method and magnetic order. The moduli are Hill's means for a dense polycrystal at 0 K. They say how a perfect crystal gives at first, and nothing of when it yields or breaks. Our DFT code, VASP or ABINIT gives the forces and stresses, and our own scripts fit the constants to them. Outside our DFT code they also relax the atoms, and they correct VASP's stress for its cutoff."}, "notes": ["VASP strained the relaxed crystal, in MS2."], "values": {"bulk_modulus_in_GPa": 228, "shear_modulus_in_GPa": 92, "Young's_modulus_in_GPa": 243}, "structure": {"origin_choice": 2, "cell": {"a": 4.87, "c": 10.585}, "sites": [["Zr", "4a", 0, 0.25, 0.125], ["Ge", "4b", 0, 0.25, 0.625], ["O", "16f", 0.1734, 0.0164, 0.2928]], "relaxed_in": "MS2", "starting_structure": "a measured one from the Crystallography Open Database"}, "notes_on_the_results": {"notes": ["Elastic constants in GPa (atoms relaxed under strains of about 1%, x along a and y in the plane of a and b): C₁₁ = 416, C₁₂ = 182, C₁₃ = 142, C₃₃ = 317, C₄₄ = 74.4, C₆₆ = 96.8, C₁₆ = 25.4.", "A polycrystal, by Hill's mean: bulk modulus 228 GPa, shear modulus 91.9 GPa, Young's modulus 243 GPa, Poisson's ratio 0.32."]}, "run_times": {"this_calculation": ["The learned potential PET-OMat, finite-difference Hessian to precondition DFT's relaxation, 5 runs (12 atoms): 10 to 11 s each on 4 vCPUs (AMD EPYC), summing to 52 s.", "VASP, MS2 relaxation in a fixed cell for the elastic constants, 5 runs (12 atoms, 144 k-points): from 2.7 min (2 steps) to 15 min (4 steps) on 16 vCPUs, summing to 47 min.", "Together these used 13 vCPU-hours."]}}